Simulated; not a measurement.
{"series": "The residual resistivity of Al3Y (D019) with defects, about 6 for each 100 of all the crystal's sites", "what_changes": "the defect", "about": "These values are gathered from the members' own records, and the series may have further members that aren't given here. A pair of members is compared in the methods that have both. The methods disagree on it if two put it in opposite orders, each by more than any stated margin, and it's otherwise too close to tell if one is within that margin. Signs are counted likewise. A percentage is null where the mean size is within the margin. Agreement between methods doesn't show that they're right.", "quantities": [{"quantity": "the residual resistivity, in µΩ·cm", "methods_and_checks": ["The Kubo–Greenwood formula on plane-wave DFT in VASP, with our own extrapolation from an added scattering rate η to none, in three random supercells of about 200 sites, with their atoms at rest after relaxations by a learned potential and then PBEsol. The cells' scatter leaves a value unsure by several per cent or more, in all the methods alike, so close members' order is unsure. We didn't calculate whether a crystal would hold so much disorder. We compared about 680 of our results with about 3 defects for each 100 sites, in PBEsol, with the dilute limit by another method and program, which they needn't match exactly. In hosts with ample carriers, about 530 defects with no spin gave a median of 0.99 times that limit, with four fifths between 0.78 and 1.22 times, and all between 0.3 and 2.5. Another 70 weak scatterers, whose limit is under 5 µΩ·cm, gave 0.8 to 2.3 times, and 34 that were run with spin 0.2 to 1.9. In semimetals and other hosts with few carriers, 46 gave 0.1 to 3.3 times. That leaves out the cases that we call unresolved and ten whose guests lay in another place, and no larger amount was compared. The functionals share these errors, so their spread is no bound on them. This method narrowly passed its lab check on crystals. r²SCAN (or PBEsol, for three with moments) was off by a factor of 1.32 on average, where our limit for passing is 1.35, against the measured residual resistivities of 21 crystals with 2 to 26% of vacancies or solutes. It gave 0.6 to 1.3 times the measured value, but 3.5 times for one nitride whose perfect crystal is unstable. It put in the right order all ten pairs that differ only in amount, and whose measured values differ by over 20%. None had interstitials or exchanged atoms, and none was of NiAl, TiN, Ru, Mo, Rh or Ir."], "members": [{"member": "Al on sites of Y", "note": "In r²SCAN, PBEsol and LDA the cells differ so much that the value is over 15% unsure.", "r²SCAN": 54.7, "PBEsol": 56.6, "LDA": 57.4}, {"member": "Y on sites of Al", "r²SCAN": 122.0, "PBEsol": 122.0, "LDA": 124.0}, {"member": "vacancies on sites of Al", "r²SCAN": 89.1, "PBEsol": 89.3, "LDA": 89.6}, {"member": "vacancies on sites of Y", "note": "A cell changed its shape by 4%, which a film's surroundings might not allow.", "r²SCAN": 75.8, "PBEsol": 77.0, "LDA": 77.3}], "agreement": {"margin": 2.0, "all methods": {"on_each_member's_sign": {"agree": 4, "disagree": 0}, "on_each_pair's_order": {"agree": 6, "disagree": 0}}, "PBEsol against r²SCAN": {"on_each_member's_sign": {"agree": 4, "disagree": 0}, "on_each_pair's_order": {"agree": 6, "disagree": 0}, "mean_difference": 0.825, "mean_absolute_difference_as_percent_of_the_mean_size": 1.0, "mean_absolute_difference_in_changes_between_members_as_percent_of_their_mean_size": 3.1}, "LDA against r²SCAN": {"on_each_member's_sign": {"agree": 4, "disagree": 0}, "on_each_pair's_order": {"agree": 6, "disagree": 0}, "mean_difference": 1.67, "mean_absolute_difference_as_percent_of_the_mean_size": 2.0, "mean_absolute_difference_in_changes_between_members_as_percent_of_their_mean_size": 3.3}}}]}